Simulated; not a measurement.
{"formula": "Mn3(BO3)2", "space_group": "Pnnm", "property": "phonon spectrum", "method": {"name": "harmonic phonons by finite displacements in r²SCAN+U", "program": "The DFT code for the forces and phonopy 4.13 for the interpolation, with our own scripts for the force constants and sums", "known_error": "In our tests of r²SCAN on magnetic insulators, mostly with a U, the highest optical frequency at Γ, without any longitudinal shift, was typically 1% from the measured one and at worst 35% (17 crystals), and the entropy, which lacks the spins' part, up to 22% too low (4)."}, "notes": ["The force constants are from frozen waves at 8 distinct wavevectors, on a superlattice that is at least 9 Å across. One 10.5 Å across wasn't run, since it might have passed our limits on one calculation's memory, time or number of runs.", "Its magnetic state has less symmetry than its space group, as has any distortion that comes with it, which can split modes, and where it makes two kinds of one named point, the softer is listed.", "The LO–TO splitting is from Born charges and ε∞ found by perturbation theory with PBEsol+U, on the crystal as relaxed in PBEsol+U, with a U of 3.9 eV on Mn, so the longitudinal modes and the highest frequency are less sure than the rest.", "The optical frequencies at Γ are without the shift of the longitudinal modes.", "On a superlattice under 10 Å across the displacements may be off by 5% or more, since it has few of the long waves on which they rest.", "The sums over the modes are given whether or not the crystal survives to each temperature, and leave out anharmonicity, thermal expansion and the spins' part.", "An instability between the calculated wavevectors could be missed, as could a weak one to a uniform strain.", "The Debye temperature is that of a Debye spectrum with the same mean frequency, and can lie far from the usual one, which rests on the sound waves.", "The dispersion's lines are in the reciprocal axes of the conventional cell, and run from Γ up to the wave that doubles the primitive cell. A point with * is interpolated, which is least sure for the lowest branches, and can make a real mode imaginary. At ζ = 0 the longitudinal modes have their shift for that direction. On a superlattice under 10 Å across, a low mode with * can be off by half or more, as one was in our test of HfVGe.", "Wavevectors q are in the reciprocal axes of the conventional cell.", "The remaining notes are on the crystal's structure and ground state.", "A non-collinear magnetic order, of which none was calculated, may be lower.", "In our tests on oxides of divalent Mn or Ni, the gap in r²SCAN with a U was mostly too narrow, by up to 1.8 eV.", "r²SCAN+U can choose the wrong magnetic order, or give one to a crystal that really has none."], "caution": "The crystal's structure or ground state is in some doubt; see the notes after the results.", "values": {"has_imaginary_modes": false, "highest_frequency_cm-1": 1376, "optical_frequencies_at_gamma_cm-1": [106, 107, 122, 123, 124, 128, 139, 161, 162, 175, 177, 184, 195, 211, 212, 223, 229, 242, 245, 255, 257, 257, 258, 265, 273, 287, 290, 294, 309, 309, 310, 327, 345, 352, 359, 371, 372, 379, 441, 543, 562, 562, 579, 615, 616, 642, 652, 681, 681, 758, 759, 895, 896, 909, 913, 1150, 1167, 1168, 1245, 1254, 1262, 1270, 1276], "highest_longitudinal_frequency_at_gamma_cm-1": 1375, "frequencies_at_zone_boundary_cm-1": {"q = (0, 0, 1/2)": [56, 57, 70, 71, 105, 107, 147, 149, 152, 153, 163, 165, 168, 171, 190, 190, 204, 206, 212, 212, 231, 233, 255, 256, 256, 257, 290, 291, 291, 293, 302, 304, 333, 333, 343, 344, 361, 362, 364, 364, 420, 421, 553, 553, 572, 572, 615, 616, 647, 647, 681, 681, 758, 758, 895, 895, 911, 911, 1160, 1160, 1251, 1252, 1262, 1262, 1281, 1283], "q = (1/2, 1/2, 0)": [68, 68, 126, 126, 133, 133, 146, 146, 162, 162, 167, 167, 170, 170, 204, 204, 210, 210, 220, 220, 220, 220, 229, 229, 261, 261, 266, 266, 298, 298, 300, 300, 340, 340, 351, 351, 354, 354, 376, 376, 392, 392, 570, 570, 573, 573, 605, 605, 626, 626, 729, 729, 730, 730, 902, 902, 907, 907, 1177, 1177, 1196, 1196, 1292, 1292, 1317, 1317], "q = (0, 1/2, 0)": [74, 74, 96, 96, 104, 104, 143, 143, 147, 147, 158, 158, 168, 168, 183, 183, 221, 221, 232, 232, 242, 242, 253, 253, 262, 262, 276, 276, 281, 281, 310, 310, 324, 324, 345, 345, 346, 346, 392, 392, 402, 402, 553, 553, 572, 572, 633, 633, 638, 638, 729, 729, 751, 751, 900, 900, 907, 907, 1157, 1157, 1217, 1217, 1250, 1250, 1268, 1268], "q = (1/2, 1/2, 1/2)": [79, 79, 125, 125, 135, 135, 153, 153, 156, 156, 166, 166, 176, 176, 182, 182, 206, 206, 221, 221, 225, 225, 228, 228, 266, 266, 269, 269, 298, 298, 300, 300, 341, 341, 354, 354, 355, 355, 363, 363, 402, 402, 568, 568, 572, 572, 606, 606, 626, 626, 729, 729, 730, 730, 902, 902, 907, 907, 1177, 1177, 1196, 1196, 1292, 1292, 1317, 1317], "q = (0, 1/2, 1/2)": [80, 80, 108, 108, 122, 122, 133, 133, 151, 151, 159, 159, 175, 175, 196, 196, 201, 201, 218, 218, 253, 253, 255, 255, 260, 260, 270, 270, 289, 289, 315, 315, 316, 316, 343, 343, 347, 347, 377, 377, 414, 414, 559, 559, 567, 567, 633, 633, 637, 637, 736, 736, 738, 738, 899, 899, 907, 907, 1182, 1182, 1206, 1206, 1257, 1257, 1261, 1261], "q = (1/2, 0, 0)": [85, 85, 111, 111, 135, 135, 153, 153, 156, 156, 158, 158, 173, 173, 179, 179, 182, 182, 218, 218, 221, 221, 227, 227, 253, 253, 264, 264, 309, 309, 319, 319, 339, 339, 351, 351, 360, 360, 385, 385, 400, 400, 566, 566, 576, 576, 610, 610, 622, 622, 683, 683, 756, 756, 899, 899, 911, 911, 1165, 1165, 1210, 1210, 1264, 1264, 1361, 1361], "q = (1/2, 0, 1/2)": [86, 86, 110, 110, 135, 135, 147, 147, 159, 159, 166, 166, 170, 170, 178, 178, 197, 197, 208, 208, 218, 218, 223, 223, 257, 257, 261, 261, 311, 311, 331, 331, 334, 334, 345, 345, 361, 361, 379, 379, 407, 407, 564, 564, 574, 574, 611, 611, 624, 624, 683, 683, 756, 756, 898, 898, 911, 911, 1176, 1176, 1196, 1196, 1265, 1265, 1361, 1361]}, "dispersion_cm-1": {"(ζ, 0, 0)": {"ζ = 0": [0, 0, 0, 106, 109, 122, 123, 124, 128, 139, 162, 166, 175, 177, 184, 195, 212, 212, 223, 229, 243, 245, 255, 257, 257, 258, 265, 273, 287, 294, 309, 309, 311, 327, 345, 352, 359, 365, 372, 379, 418, 441, 543, 562, 562, 579, 616, 617, 642, 652, 681, 686, 758, 759, 895, 896, 909, 913, 1150, 1167, 1168, 1245, 1262, 1270, 1276, 1375], "ζ = 1/4*": [62, 66, 94, 115, 117, 130, 133, 135, 151, 156, 157, 163, 167, 172, 179, 185, 202, 203, 215, 222, 231, 233, 243, 250, 254, 257, 267, 273, 291, 295, 305, 308, 328, 337, 340, 341, 359, 378, 378, 385, 404, 427, 555, 564, 569, 578, 613, 614, 630, 635, 683, 684, 757, 757, 896, 898, 910, 913, 1157, 1168, 1178, 1251, 1254, 1262, 1313, 1375], "ζ = 1/2": [85, 85, 111, 111, 135, 135, 153, 153, 156, 156, 158, 158, 173, 173, 179, 179, 182, 182, 218, 218, 221, 221, 227, 227, 253, 253, 264, 264, 309, 309, 319, 319, 339, 339, 351, 351, 360, 360, 385, 385, 400, 400, 566, 566, 576, 576, 610, 610, 622, 622, 683, 683, 756, 756, 899, 899, 911, 911, 1165, 1165, 1210, 1210, 1264, 1264, 1361, 1361]}, "(0, ζ, 0)": {"ζ = 0": [0, 0, 0, 106, 107, 122, 124, 126, 128, 139, 161, 162, 175, 177, 184, 195, 211, 223, 226, 229, 243, 245, 255, 257, 257, 258, 265, 287, 290, 294, 309, 309, 311, 327, 344, 352, 352, 371, 372, 379, 385, 441, 543, 562, 562, 579, 615, 621, 642, 652, 681, 745, 758, 759, 895, 896, 909, 913, 1150, 1167, 1168, 1245, 1254, 1262, 1276, 1281], "ζ = 1/4*": [42, 51, 87, 100, 115, 125, 127, 128, 131, 145, 145, 159, 160, 178, 184, 206, 212, 228, 229, 231, 236, 244, 245, 255, 256, 270, 274, 283, 284, 290, 299, 312, 314, 333, 340, 349, 356, 360, 373, 386, 390, 430, 547, 558, 566, 577, 623, 626, 640, 647, 696, 746, 751, 756, 897, 897, 908, 911, 1152, 1162, 1184, 1246, 1253, 1257, 1263, 1277], "ζ = 1/2": [74, 74, 96, 96, 104, 104, 143, 143, 147, 147, 158, 158, 168, 168, 183, 183, 221, 221, 232, 232, 242, 242, 253, 253, 262, 262, 276, 276, 281, 281, 310, 310, 324, 324, 345, 345, 346, 346, 392, 392, 402, 402, 553, 553, 572, 572, 633, 633, 638, 638, 729, 729, 751, 751, 900, 900, 907, 907, 1157, 1157, 1217, 1217, 1250, 1250, 1268, 1268]}, "(0, 0, ζ)": {"ζ = 0": [0, 0, 0, 106, 107, 122, 123, 124, 139, 141, 161, 162, 175, 177, 184, 195, 211, 212, 223, 229, 243, 245, 255, 257, 258, 265, 273, 287, 290, 294, 309, 309, 310, 327, 345, 352, 359, 364, 371, 372, 379, 447, 543, 562, 562, 581, 615, 616, 642, 652, 681, 681, 758, 759, 895, 895, 909, 913, 1150, 1168, 1245, 1254, 1262, 1270, 1276, 1276], "ζ = 1/4*": [28, 36, 68, 86, 99, 108, 138, 139, 143, 149, 159, 161, 176, 176, 189, 193, 210, 211, 220, 224, 225, 240, 250, 256, 258, 262, 279, 288, 292, 298, 306, 307, 323, 328, 341, 352, 360, 362, 366, 369, 395, 440, 546, 559, 565, 578, 615, 616, 643, 650, 681, 681, 758, 758, 895, 895, 910, 913, 1153, 1166, 1247, 1256, 1258, 1267, 1279, 1280], "ζ = 1/2": [56, 57, 70, 71, 105, 107, 147, 149, 152, 153, 163, 165, 168, 171, 190, 190, 204, 206, 212, 212, 231, 233, 255, 256, 256, 257, 290, 291, 291, 293, 302, 304, 333, 333, 343, 344, 361, 362, 364, 364, 420, 421, 553, 553, 572, 572, 615, 616, 647, 647, 681, 681, 758, 758, 895, 895, 911, 911, 1160, 1160, 1251, 1252, 1262, 1262, 1281, 1283]}}, "density_of_states": {"bin_width_cm-1": 100, "percent_of_modes": [4, 20, 20, 17, 2, 6, 7, 5, 2, 4, 0, 4, 6, 2]}, "mean_frequency_cm-1": 472, "mean_frequency_by_element_cm-1": {"Mn": 185, "B": 877, "O": 480}, "debye_temperature_of_the_mean_frequency_K": 905, "widest_gap_cm-1": 237, "branch_groups": [{"branches": 42, "range_cm-1": [0, 447], "kinetic_energy_percent": {"O": 51, "Mn": 43}}, {"branches": 4, "range_cm-1": [543, 581], "kinetic_energy_percent": {"O": 93}}, {"branches": 4, "range_cm-1": [604, 652], "kinetic_energy_percent": {"O": 88, "B": 11}}, {"branches": 4, "range_cm-1": [681, 759], "kinetic_energy_percent": {"B": 71, "O": 28}}, {"branches": 4, "range_cm-1": [895, 913], "kinetic_energy_percent": {"O": 99}}, {"branches": 8, "range_cm-1": [1150, 1376], "kinetic_energy_percent": {"B": 74, "O": 26}}], "zero_point_energy_meV_per_atom": 87.8, "vibrational_free_energy_meV_per_atom": {"50 K": 88, "100 K": 86, "200 K": 79, "298 K": 64, "600 K": -13, "1000 K": -167}, "vibrational_entropy_J_per_K_mol_atoms": {"50 K": 0.9, "100 K": 4.0, "200 K": 11.2, "298 K": 17.2, "600 K": 30.9, "1000 K": 42.5}, "isochoric_heat_capacity_J_per_K_mol_atoms": {"50 K": 2.3, "100 K": 7.2, "200 K": 13.5, "298 K": 16.9, "600 K": 21.7, "1000 K": 23.6}, "isochoric_specific_heat_at_298_K_J_per_g_K": 0.659, "mean_on_site_force_constant_N_per_m": {"Mn": 136, "B": 590, "O": 298}, "rms_displacement_along_one_axis_at_298_K_Å": {"Mn": 0.085, "B": 0.074, "O": 0.084}, "rms_displacement_along_one_axis_at_0_K_Å": {"Mn": 0.045, "B": 0.053, "O": 0.056}, "rms_displacement_by_axis_at_298_K_Å": {"Mn": {"a": 0.082, "b": 0.08, "c": 0.093}, "B": {"a": 0.069, "b": 0.077, "c": 0.078}, "O": {"a": 0.076, "b": 0.092, "c": 0.083}}}, "structure": {"cell": {"a": 4.657, "b": 5.686, "c": 8.696}, "sites": [["Mn", "2a", 0, 0, 0], ["Mn", "4f", 0, 0.5, 0.1882], ["B", "4g", 0.4606, 0.2573, 0], ["O", "4g", 0.2541, 0.682, 0], ["O", "8h", 0.1894, 0.7128, 0.3648]], "relaxed_in": "r²SCAN+U (U = 1.7 eV on Mn)", "starting_structure": "a measured one from the Crystallography Open Database"}, "ground_state": {"method": "r²SCAN+U", "program": "dft", "energy_above_hull_meV_per_atom": 0, "magnetic_order": "antiferromagnetic", "kind_of_order_is_decided_in_this_method": false}, "notes_on_the_results": {"notes": ["The zone's boundary is listed only where a wave doubles the cell. The softest mode there has 62% of its kinetic energy on Mn and 32% on O, and moves the atoms mostly along b. Mn moves furthest.", "The forces are those of its calculated antiferromagnetic order at 0 K.", "The remaining notes are on the crystal's structure and ground state.", "The magnetic order is undecided, since the lowest states are too close to rank with confidence.", "The gap depends on the order: in r²SCAN+U and on the same k-points, another state, with a net moment of 5.0 μB per formula unit, has a gap that is 0.18 eV narrower."]}, "run_times": {"this_property": ["r²SCAN+U single point, 160 runs (spin-polarised): from 18 s (22 atoms, 96 k-points) to 1.8 min (44 atoms, 48 k-points) on 16 vCPUs (AMD EPYC), summing to 2.3 h.", "PBEsol+U single point, 2 runs (22 atoms, spin-polarised): 13 s (36 k-points) and 71 s (180 k-points) on 4 vCPUs.", "PBEsol+U relaxation (22 atoms, 36 k-points, spin-polarised, 5 steps): 21 s on 4 vCPUs (AMD EPYC 9R45).", "PBEsol+U single point with band energies, 2 runs (22 atoms, 180 k-points, spin-polarised): 55 s (bands at 99 k-points) and 1.8 min (bands at 25 k-points) on 4 vCPUs.", "PBEsol+U DFPT permittivity and Born charges with their ground state (22 atoms, 72 k-points, 192-point k-mesh for the field's response in a reduced basis, spin-polarised): 4.3 min on 16 vCPUs (AMD EPYC).", "phonopy, phonon spectrum and thermal properties from given force constants (22 atoms): 4 s on 4 vCPUs (AMD EPYC).", "phonopy, phonon density of states from given force constants (22 atoms): 3 s on 4 vCPUs (AMD EPYC).", "phonopy, phonon dispersion from given force constants (22 atoms): 2 s on 4 vCPUs (AMD EPYC).", "Together these used 38 vCPU-hours."]}}